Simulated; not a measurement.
{"formula": "SrCoTeO5", "space_group": "C2/c", "property": "Bader charges", "method": {"name": "r²SCAN+U (U = 2.3 eV on Co), with Bader's analysis of the density", "program": "our DFT code", "known_error": "In our tests on over 100 crystals, our DFT code's and VASP's mean charges of an element differed by 0.01 e in the median, and by about 0.3 e at most, in perchlorates, where our DFT code's match a calculation with all the electrons."}, "notes": ["A Bader charge is not an oxidation state: in a salt it's usually smaller, and in an alloy it also counts how the atoms share the space.", "Our own script averages the atoms' charges, and gives any maximum of the density on a bond between two like atoms of a non-metal or metalloid to those atoms.", "The values leave out spin–orbit coupling.", "The remaining notes are on the crystal's structure and ground state.", "In our tests on oxides, the gap in r²SCAN with a U missed measured ones by 0.5 eV on average, and was about as often too wide as too narrow.", "r²SCAN+U can choose the wrong magnetic order, or give one to a crystal that really has none."], "values": {"mean_charges_e": {"Sr": 1.67, "Co": 1.38, "Te": 3.46, "O": -1.3}, "mean_basin_volumes_Å3": {"Sr": 17.0, "Co": 11.6, "Te": 8.5, "O": 14.4}}, "structure": {"cell": {"a": 6.758, "b": 9.449, "c": 7.413, "beta": 112.81}, "sites": [["Sr", "4e", 0, 0.3336, 0.25], ["Co", "4e", 0, 0.6893, 0.25], ["Te", "4a", 0, 0, 0], ["O", "4e", 0, 0.0661, 0.25], ["O", "8f", 0.0944, 0.1889, 0.5863], ["O", "8f", 0.2056, 0.4471, 0.9244]], "relaxed_in": "r²SCAN+U (U = 2.3 eV on Co)", "starting_structure": "a calculated one from the Alexandria database"}, "ground_state": {"method": "r²SCAN+U", "program": "our DFT code", "energy_above_hull_meV_per_atom": 2, "magnetic_order": "antiferromagnetic"}, "run_times": {"this_property": ["Our DFT code, r²SCAN+U single point with Bader charges (32 atoms, 90 k-points, spin-polarised): 53 s on 16 vCPUs (AMD EPYC)."]}}